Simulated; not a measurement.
{"formula": "ICl3", "space_group": "P-1", "property": "band gap under pressure", "method": {"name": "r²SCAN+rVV10, from cells of slightly less and more volume with the shape and atoms relaxed, at 0 K", "program": "dft", "known_error": "In our tests of r²SCAN on nine mostly stiff crystals without moments, the gap's dE/d ln V was on average 1.0 eV from the measured one and its dE/dP 7 meV per GPa, though a soft crystal's error per GPa can be many times that."}, "notes": ["Its molecules, chains or layers are only weakly bound to one another, so the modulus, and any slope per GPa, is rough.", "The slopes leave out spin–orbit coupling, which can change them."], "caution": "The crystal's structure or ground state is in some doubt; see the notes after the results.", "structure": {"cell": {"a": 5.412, "b": 5.682, "c": 8.303, "alpha": 72.12, "beta": 77.56, "gamma": 80.85}, "sites": [["I", "2i", 0.1821, 0.0014, 0.1859], ["Cl", "2i", 0.1297, 0.2934, 0.86], ["Cl", "2i", 0.215, 0.7258, 0.462], ["Cl", "2i", 0.4592, 0.276, 0.2049]], "relaxed_in": "r²SCAN+rVV10", "starting_structure": "a measured one from the Crystallography Open Database"}, "values": {"gap_slope_with_pressure_meV_per_GPa": -114, "gap_slope_with_log_volume_eV": 1.35, "least_direct_gap_slope_with_log_volume_eV": 1.41, "hydrostatic_bulk_modulus_GPa": 11.8}, "ground_state": {"method": "r²SCAN+rVV10", "program": "dft", "energy_above_hull_meV_per_atom": 0, "band_gap_eV": 1.75, "band_gap_with_spin_orbit_eV": 1.74, "magnetic_order": "none"}, "notes_on_the_results": {"notes": ["With 2% less and more volume (steps of 0.02 in ln V), and the shape and atoms relaxed, the pressure changes by +0.26 and −0.22 GPa, which is a bulk modulus of 11.8 GPa. Each 1% of volume changes a by 0.33%, b by 0.33% and c by 0.26%, and the angles too.", "The r²SCAN+rVV10 gap changes by −26 meV when squeezed and by +28 meV when stretched, so dE/d ln V is 1.35 eV and dE/dP is −114.3 meV per GPa.", "The least direct gap changes by −28 meV when squeezed and by +29 meV when stretched, so its dE/d ln V is 1.41 eV and its dE/dP is −119.5 meV per GPa.", "The remaining notes are on the crystal's structure and ground state.", "In our tests on crystals of molecules, so narrow a gap in r²SCAN+rVV10 was typically 25 to 40% narrower than HSE06's, which may itself be too narrow."]}, "run_times": {"this_property": ["r²SCAN+rVV10 relaxation in a fixed cell, 11 runs (8 atoms, 168 k-points): from 6 s (1 step) to 26 s (7 steps) on 16 vCPUs, summing to 3.0 min.", "r²SCAN+rVV10 single point with band energies, 3 runs (8 atoms, 48 k-points, bands at 97 k-points): 7 to 8 s each on 16 vCPUs (AMD EPYC), summing to 22 s.", "Together these used 54 vCPU-minutes."]}}